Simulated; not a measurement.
{"formula": "Cr5SnSe8", "space_group": "Cm", "property": "relaxed structure and formation energy", "method": {"name": "r²SCAN", "program": "dft", "known_error": "On magnetic metals in our tests, it missed measured formation enthalpies by 0.08 eV per atom and volumes by 2% on average. Its competing phases and elements may have used any of our builds. Put on one zero, their energies agreed within 0.13 meV per atom in nine of ten, but about one magnetic run in fifty ended in another state."}, "notes": ["A learned potential took the relaxation's first steps, and DFT finished it. No distortion of lower symmetry was looked for, except any that an order of spins or orbitals brings, so the crystal may be unstable against one.", "The values with spin–orbit coupling rest on a further run, with no atom moved and the spins started along c. All the others leave it out.", "The hull is built from a list of measured and predicted phases of these elements, in the same method. Most of those were relaxed by a learned potential and then loosely by DFT, which in a few left the potential's cell as it was.", "In our tests the cohesive energies of 22 transition metals missed by 0.4 eV per atom on average, and a compound carries its elements' errors in proportion.", "The states at the Fermi level are averaged over about 0.1 eV.", "A label such as Cr1 counts that element's sites, in the structure's order.", "The formation energy is relative to antiferromagnetic bcc Cr, grey Sn and trigonal Se.", "Our list of phases has no other structure of this formula, so none was compared.", "Without a U, r²SCAN can turn an insulating sulfide or selenide with moments into a metal, as r²SCAN did GaV₄S₈ in our tests, though most such metals had no gap in HSE06 either.", "r²SCAN can give a metal moments that are too large, or that the real one lacks, and can choose the wrong order.", "r²SCAN's large moments on Cr made several metals' volumes over 5% too large in our tests."], "structure": {"cell": {"a": 19.236, "b": 3.659, "c": 9.041, "beta": 104.85}, "sites": [["Cr", "2a", 0, 0, 0], ["Cr", "2a", 0.0482, 0, 0.3552], ["Cr", "2a", 0.34, 0, 0.0272], ["Cr", "2a", 0.639, 0, 0.6993], ["Cr", "2a", 0.6864, 0, 0.0591], ["Sn", "2a", 0.8901, 0, 0.4828], ["Se", "2a", 0.1068, 0, 0.8807], ["Se", "2a", 0.1685, 0, 0.5385], ["Se", "2a", 0.2598, 0, 0.2117], ["Se", "2a", 0.425, 0, 0.8504], ["Se", "2a", 0.5102, 0, 0.5246], ["Se", "2a", 0.5802, 0, 0.1856], ["Se", "2a", 0.7656, 0, 0.8765], ["Se", "2a", 0.9148, 0, 0.1857]], "relaxed_in": "r²SCAN", "before_relaxation": {"source": "a calculated one from the Alexandria database", "space_group": "Cm", "cell": {"a": 19.324, "b": 3.672, "c": 8.974, "beta": 105}, "sites": [["Cr", "2a", 0, 0, 0], ["Cr", "2a", 0.0482, 0, 0.3555], ["Cr", "2a", 0.3408, 0, 0.0291], ["Cr", "2a", 0.64, 0, 0.7035], ["Cr", "2a", 0.6886, 0, 0.0644], ["Sn", "2a", 0.8917, 0, 0.4971], ["Se", "2a", 0.1082, 0, 0.8852], ["Se", "2a", 0.1682, 0, 0.5404], ["Se", "2a", 0.2622, 0, 0.2179], ["Se", "2a", 0.4248, 0, 0.8486], ["Se", "2a", 0.512, 0, 0.5274], ["Se", "2a", 0.5808, 0, 0.1862], ["Se", "2a", 0.7666, 0, 0.8772], ["Se", "2a", 0.9155, 0, 0.1875]]}}, "values": {"formation_energy_eV_per_atom": -0.732, "energy_above_hull_meV_per_atom": 45, "cohesive_energy_eV_per_atom": 3.65, "band_gap_eV": 0.0, "states_at_fermi_level_per_eV_per_atom": 0.23, "unenhanced_sommerfeld_coefficient_mJ_per_K2_per_mol_of_atoms": 0.53, "density_g_per_cm3": 5.45, "volume_Å3_per_atom": 21.97, "magnetic_order": "ferromagnetic", "kind_of_order_is_decided_in_this_method": true, "net_moment_μB_per_formula_unit": 16.0, "formation_energy_with_spin_orbit_eV_per_atom": -0.729, "band_gap_with_spin_orbit_eV": 0.0, "states_at_fermi_level_with_spin_orbit_per_eV_per_atom": 0.22, "dimensions_of_bonding": 3, "is_polar": true, "nearest_neighbours_Å": {"Cr–Se": 2.48, "Sn–Se": 2.85}, "neighbours": {"Cr1 and Cr2": "6 Se at 2.48 to 2.69 Å [CrSe₆ octahedron, angles 82 to 101°]", "Cr3": "6 Se at 2.50 to 2.56 Å [CrSe₆ octahedron, angles 87 to 94°]", "Cr4 and Cr5": "6 Se at 2.49 to 2.65 Å [CrSe₆ octahedron, angles 83 to 99°]", "Sn": "3 Se (1 at 2.85 and 2 at 2.89 Å), 1 Cr at 3.52 Å and 2 Sn at 3.66 Å", "Se1 and Se6": "5 Cr at 2.55 to 2.69 Å", "Se2": "3 Cr (1 at 2.48 and 2 at 2.49 Å)", "Se3 and Se4": "3 Cr at 2.50 to 2.56 Å", "Se5": "3 Cr (1 at 2.57 and 2 at 2.61 Å) and 2 Sn at 2.89 Å", "Se7": "4 Cr (2 at 2.50, 1 at 2.52 and 1 at 2.55 Å)", "Se8": "4 Cr (2 at 2.53 and 2 at 2.63 Å) and 1 Sn at 2.85 Å"}, "shortest_distances_of_other_pairs_Å": {"Cr–Cr": 3.11}, "lowest_mixture_of_other_formulas": [{"formula": "Cr2Se3", "space_group": "R-3", "share_of_atoms": 0.893, "formation_energy_eV_per_atom": -0.834, "structure_is_from": "the Materials Project"}, {"formula": "SnSe", "space_group": "Pnma", "share_of_atoms": 0.071, "formation_energy_eV_per_atom": -0.455, "structure_is_from": "the Materials Project"}, {"formula": "Sn", "share_of_atoms": 0.036}], "energy_above_that_mixture_meV_per_atom": 45}, "notes_on_the_results": {"notes": ["Through its 6 Se, each Cr shares faces with 0 to 1 Cr and 0 to 1 Sn, edges with 4 to 6 Cr, and corners with 4 to 6 Cr (Cr–Se–Cr 127 to 132°) and 0 to 2 Sn. Through its 3 Se, Sn shares a face with 1 Cr, and corners with 7 Cr and 2 Sn (Sn–Se–Sn 78°)."]}, "run_times": {"relaxation_and_ground_state": ["The learned potential PET-OMat, first guess at the structure, which DFT may not use (14 atoms): 13 s on 4 vCPUs (AMD EPYC).", "r²SCAN single point (14 atoms, 40 k-points, spin-polarised): 37 s on 4 vCPUs (AMD EPYC).", "r²SCAN single point, 49 runs (spin-polarised): from 20 s (14 atoms, 150 k-points, light settings) to 2.1 min (56 atoms, 60 k-points, light settings) on 16 vCPUs (AMD EPYC), summing to 31 min.", "r²SCAN relaxation, 2 runs (spin-polarised): 1.7 min (14 atoms, 150 k-points, 6 steps) and 3.4 min (28 atoms, 72 k-points, 7 steps) on 16 vCPUs (AMD EPYC).", "r²SCAN single point with band energies, 2 runs (14 atoms, 392 k-points, spin-polarised): 62 s (bands at 27 k-points) and 2.1 min (bands at 225 k-points) on 16 vCPUs (AMD EPYC).", "r²SCAN single point with density of states (14 atoms, 80 k-points, 640-point k-mesh for the density of states, spin-polarised): 77 s on 16 vCPUs (AMD EPYC).", "r²SCAN+SOC single point with density of states (14 atoms, 80 k-points, 640-point k-mesh for the density of states): 19 min on 16 vCPUs (AMD EPYC).", "Together these used 16 vCPU-hours."]}}